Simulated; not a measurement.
{"formula": "Mg2Pt8Sb", "space_group": "P4/mmm", "property": "relaxed structure and formation energy", "method": {"name": "r²SCAN", "program": "our DFT code", "known_error": "On alloys and other crystals with few anions or none in our tests, it missed measured formation enthalpies by 0.05 eV per atom and volumes by 1.5% on average. Its competing phases and elements may have used any of our builds. Put on one zero, their energies agreed within 0.13 meV per atom in nine of ten, but about one magnetic run in fifty ended in another state."}, "notes": ["A learned potential took the relaxation's first steps, and DFT finished it. No distortion of lower symmetry was looked for, except any that an order of spins or orbitals brings, so the crystal may be unstable against one.", "The values with spin–orbit coupling rest on a further run, with no atom moved. All the others leave it out. In our tests on six compounds, our DFT code and VASP differed by 0.01 eV per atom on average in the coupling's effect on the formation energy.", "The hull is built from a list of measured and predicted phases of these elements, in the same method. Most of those were relaxed by a learned potential and then loosely by DFT, which in a few left the potential's cell as it was.", "In our tests the cohesive energies of 22 transition metals missed by 0.4 eV per atom on average, and a compound carries its elements' errors in proportion.", "The states at the Fermi level are averaged over about 0.1 eV.", "A label such as Pt1 counts that element's sites, in the structure's order.", "The formation energy is relative to hcp Mg, fcc Pt and rhombohedral Sb.", "Our list of phases has no other structure of this formula, so none was compared."], "structure": {"cell": {"a": 3.938, "c": 11.566}, "sites": [["Mg", "2g", 0, 0, 0.3291], ["Pt", "2e", 0, 0.5, 0.5], ["Pt", "2h", 0.5, 0.5, 0.3314], ["Pt", "4i", 0, 0.5, 0.1602], ["Sb", "1c", 0.5, 0.5, 0]], "relaxed_in": "r²SCAN", "before_relaxation": {"source": "a guess, made by putting other elements into another crystal's structure, and relaxing or resizing it with learned potentials", "space_group": "P4/mmm", "cell": {"a": 3.952, "c": 11.493}, "sites": [["Mg", "2g", 0, 0, 0.3291], ["Pt", "2e", 0, 0.5, 0.5], ["Pt", "2h", 0.5, 0.5, 0.3304], ["Pt", "4i", 0, 0.5, 0.1582], ["Sb", "1c", 0.5, 0.5, 0]]}}, "values": {"formation_energy_eV_per_atom": -0.564, "energy_above_hull_meV_per_atom": 4, "cohesive_energy_eV_per_atom": 5.24, "band_gap_eV": 0.0, "states_at_fermi_level_per_eV_per_atom": 0.72, "unenhanced_sommerfeld_coefficient_mJ_per_K2_per_mol_of_atoms": 1.69, "density_g_per_cm3": 16.03, "volume_Å3_per_atom": 16.3, "magnetic_order": "none", "formation_energy_with_spin_orbit_eV_per_atom": -0.527, "band_gap_with_spin_orbit_eV": 0.0, "states_at_fermi_level_with_spin_orbit_per_eV_per_atom": 0.73, "dimensions_of_bonding": 3, "is_polar": false, "nearest_neighbours_Å": {"Pt–Sb": 2.7, "Mg–Pt": 2.77, "Pt–Pt": 2.77}, "neighbours": {"Mg": "12 Pt (4 at 2.77, 4 at 2.78 and 4 at 2.79 Å) [cuboctahedron]", "Pt1": "8 Pt (4 at 2.77 and 4 at 2.78 Å) and 4 Mg at 2.79 Å [cuboctahedron]", "Pt2": "8 Pt (4 at 2.77 and 4 at 2.79 Å) and 4 Mg at 2.78 Å [cuboctahedron]", "Pt3": "2 Sb at 2.70 Å, 2 Mg at 2.77 Å and 6 Pt (4 at 2.78 and 2 at 2.79 Å)", "Sb": "8 Pt at 2.70 Å [distorted cube]"}, "shortest_distances_of_other_pairs_Å": {"Mg–Mg": 3.94, "Sb–Sb": 3.94}, "lowest_mixture_of_other_formulas": [{"formula": "MgPt5Sb", "space_group": "P4/mmm", "share_of_atoms": 0.636, "formation_energy_eV_per_atom": -0.535, "structure_is_by_analogy": true}, {"formula": "MgPt3", "space_group": "Pm-3m", "share_of_atoms": 0.364, "formation_energy_eV_per_atom": -0.625, "structure_is_from": "the Materials Project"}], "energy_above_that_mixture_meV_per_atom": 4}, "notes_on_the_results": {"notes": ["The relaxed crystal is itself among the listed phases, one built by analogy with a form of Pt₈In₂As.", "No lower state came from starting with parallel or opposed spins."]}, "run_times": {"relaxation_and_ground_state": ["The learned potential PET-MAD, first guess at the structure, which DFT may not use (11 atoms): 12 s on 4 vCPUs (AMD EPYC).", "Our DFT code, r²SCAN single point, 17 runs (11 atoms): from 10 s (196 k-points, light settings) to 50 s (243 k-points, spin-polarised, light settings) on 4 vCPUs (AMD EPYC), summing to 6.7 min.", "Our DFT code, r²SCAN single point, 2 runs (22 atoms, spin-polarised, light settings): 14 s (98 k-points) and 21 s (100 k-points) on 16 vCPUs (AMD EPYC).", "Our DFT code, r²SCAN relaxation, 2 runs (11 atoms): 9 s (200 k-points, 5 steps) and 11 s (486 k-points, 4 steps) on 16 vCPUs (AMD EPYC).", "Our DFT code, r²SCAN single point with band energies (11 atoms, 256 k-points, bands at 126 k-points): 10 s on 16 vCPUs (AMD EPYC).", "Our DFT code, r²SCAN single point with density of states (11 atoms, 128 k-points, 1,024-point k-mesh for the density of states): 25 s on 4 vCPUs (AMD EPYC).", "Our DFT code, r²SCAN+SOC single point with density of states (11 atoms, 128 k-points, 1,024-point k-mesh for the density of states): 32 s on 16 vCPUs (AMD EPYC).", "Together these used 55 vCPU-minutes."]}}